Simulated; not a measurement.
{"material": "amorphous P₀.₇Ga₀.₃O₂.₂ on GaN", "family": "amorphous insulators on GaN and silicon carbide", "design": {"channel": "GaN", "host": "P", "guest": "Ga", "share": 0.3, "nitrogen": 0}, "what": "one periodic stack of amorphous P₀.₇Ga₀.₃O₂.₂ and GaN(0001), with two interfaces", "formula": "Ga131H18N120O88P25", "method": "Quenched from the melt with the learned potential PET-MAD, and partly relaxed in r²SCAN with the channel's inner planes held. The barriers use this stack's line-up, HSE06 edges for the channel, and dielectric-dependent PBE0 edges for the vibrating glass. The channel is two mirrored halves, whose backs are capped with hydrogen and face each other across a gap.", "check_against_measurements": {"summary": "Barriers for holes were compared with 18 photoemission values from three groups, mostly of simple oxides on GaN. A change of insulator within one group's values was 0.63 eV off, against 1.03 eV for predicting no change, but among the metal oxides alone it was hardly better than predicting no change. Barriers for electrons failed the same check (1.6 eV off, no better than no change), and oxynitrides, the interface's own dipole and the other properties are unchecked.", "properties": {"barrier for holes": {"bar": "missed, with an error in a change of 0.63 eV, where 0.5 was allowed and predicting no change gives 1.03", "least_change_taken_as_resolved": "0.65 eV"}}, "failed": {"barrier for electrons": "an error in a change of 1.63 eV, against a bar of 0.50 and 1.60 for predicting no change"}}, "known_limit": "Against 12 measured cases on GaN and SiC, ten of this method's conduction edges were within about 0.8 eV, as often high as low. MgO's was about 3 eV too low, and that of an oxide of Al and Ti 1.5 eV too high. So a change in the barrier for electrons between insulators was no better than predicting none.", "caveats": ["By our own rule, a cell is partly crystallised if its cations' strongest Bragg peak is over half a perfect crystal's. Glassy ones have 0.15 to 0.4 of it, and some lie between.", "The hybrid's gaps of these glasses can miss those of real films by about 2 eV either way. Silica's is 9.9 eV against a measured 8.9 (Afanas'ev and Stesmans, 2000), and MgO's barriers on GaN are 2.3 eV for holes and 0.1 for electrons, against a measured 1.2 and 2.8 (Supardan and colleagues, 2019)."], "quench_ps": 13.8, "partly_crystallised": false, "strongest_bragg_peak_of_the_cations": 0.193, "barriers_ev": {"electrons": 2.654, "holes": 2.655}, "r2scan_gap_at_one_k_point_ev": 1.499, "largest_force_left_ev_angstrom": 0.124, "structure_from_learned_potential": {"lattice_angstrom": [[9.567, 5.524, 0.0], [-9.567, 5.524, 0.0], [0.0, 0.0, 47.709]], "sites_fractional": [["Ga", 0.0033, 0.5041, 0.5891], ["Ga", 0.1661, 0.8315, 0.5879], ["Ga", 0.9999, 0.0046, 0.589], ["Ga", 0.1674, 0.3336, 0.5871], ["Ga", 0.3335, 0.6682, 0.587], ["Ga", 0.3328, 0.167, 0.5868], ["Ga", 0.5015, 0.4972, 0.5873], ["Ga", 0.6719, 0.8399, 0.5906], ["Ga", 0.5011, 0.9996, 0.5862], ["Ga", 0.6632, 0.3318, 0.5876], ["Ga", 0.8272, 0.6671, 0.5893], ["Ga", 0.83, 0.1646, 0.5891], ["N", 0.1662, 0.6669, 0.5731], ["N", 0.3322, 0.999, 0.5749], ["N", 0.1665, 0.1669, 0.5734], ["N", 0.3351, 0.5006, 0.5752], ["N", 0.5022, 0.8332, 0.5749], ["N", 0.4985, 0.3298, 0.5732], ["N", 0.6639, 0.67, 0.5747], ["N", 0.8382, 0.0059, 0.5741], ["N", 0.6675, 0.1675, 0.5733], ["N", 0.8329, 0.5011, 0.5763], ["N", 0.9979, 0.8342, 0.5766], ["N", 0.9991, 0.3344, 0.5761], ["Ga", 0.1664, 0.6665, 0.5332], ["Ga", 0.3331, 0.9998, 0.5337], ["Ga", 0.1661, 0.1662, 0.5333], ["Ga", 0.3339, 0.5001, 0.5338], ["Ga", 0.5013, 0.8332, 0.534], ["Ga", 0.4999, 0.3327, 0.5331], ["Ga", 0.6664, 0.668, 0.5341], ["Ga", 0.834, 0.001, 0.5339], ["Ga", 0.6674, 0.1671, 0.5333], ["Ga", 0.8336, 0.5003, 0.5345], ["Ga", 0.9994, 0.8337, 0.5346], ["Ga", 0.9992, 0.3331, 0.5344], ["N", 0.0, 0.5, 0.5202], ["N", 0.1667, 0.8333, 0.5202], ["N", 0.0, 0.0, 0.5202], ["N", 0.1667, 0.3333, 0.5202], ["N", 0.3333, 0.6667, 0.5202], ["N", 0.3333, 0.1667, 0.5202], ["N", 0.5, 0.5, 0.5202], ["N", 0.6667, 0.8333, 0.5202], ["N", 0.5, 0.0, 0.5202], ["N", 0.6667, 0.3333, 0.5202], ["N", 0.8333, 0.6667, 0.5202], ["N", 0.8333, 0.1667, 0.5202], ["Ga", 0.0, 0.5, 0.4792], ["Ga", 0.1667, 0.8333, 0.4792], ["Ga", 0.0, 0.0, 0.4792], ["Ga", 0.1667, 0.3333, 0.4792], ["Ga", 0.3333, 0.6667, 0.4792], ["Ga", 0.3333, 0.1667, 0.4792], ["Ga", 0.5, 0.5, 0.4792], ["Ga", 0.6667, 0.8333, 0.4792], ["Ga", 0.5, 0.0, 0.4792], ["Ga", 0.6667, 0.3333, 0.4792], ["Ga", 0.8333, 0.6667, 0.4792], ["Ga", 0.8333, 0.1667, 0.4792], ["N", 0.1667, 0.6667, 0.4658], ["N", 0.3333, 1.0, 0.4658], ["N", 0.1667, 0.1667, 0.4658], ["N", 0.3333, 0.5, 0.4658], ["N", 0.5, 0.8333, 0.4658], ["N", 0.5, 0.3333, 0.4658], ["N", 0.6667, 0.6667, 0.4658], ["N", 0.8333, 1.0, 0.4658], ["N", 0.6667, 0.1667, 0.4658], ["N", 0.8333, 0.5, 0.4658], ["N", 0.0, 0.8333, 0.4658], ["N", 1.0, 0.3333, 0.4658], ["Ga", 0.1667, 0.6667, 0.4248], ["Ga", 0.3333, 1.0, 0.4248], ["Ga", 0.1667, 0.1667, 0.4248], ["Ga", 0.3333, 0.5, 0.4248], ["Ga", 0.5, 0.8333, 0.4248], ["Ga", 0.5, 0.3333, 0.4248], ["Ga", 0.6667, 0.6667, 0.4248], ["Ga", 0.8333, 1.0, 0.4248], ["Ga", 0.6667, 0.1667, 0.4248], ["Ga", 0.8333, 0.5, 0.4248], ["Ga", 0.0, 0.8333, 0.4248], ["Ga", 1.0, 0.3333, 0.4248], ["N", 0.0, 0.5, 0.4114], ["N", 0.1667, 0.8333, 0.4114], ["N", 0.0, 0.0, 0.4114], ["N", 0.1667, 0.3333, 0.4114], ["N", 0.3333, 0.6667, 0.4114], ["N", 0.3333, 0.1667, 0.4114], ["N", 0.5, 0.5, 0.4114], ["N", 0.6667, 0.8333, 0.4114], ["N", 0.5, 0.0, 0.4114], ["N", 0.6667, 0.3333, 0.4114], ["N", 0.8333, 0.6667, 0.4114], ["N", 0.8333, 0.1667, 0.4114], ["Ga", 0.0, 0.5, 0.3703], ["Ga", 0.1667, 0.8333, 0.3703], ["Ga", 0.0, 0.0, 0.3703], ["Ga", 0.1667, 0.3333, 0.3703], ["Ga", 0.3333, 0.6667, 0.3703], ["Ga", 0.3333, 0.1667, 0.3703], ["Ga", 0.5, 0.5, 0.3703], ["Ga", 0.6667, 0.8333, 0.3703], ["Ga", 0.5, 0.0, 0.3703], ["Ga", 0.6667, 0.3333, 0.3703], ["Ga", 0.8333, 0.6667, 0.3703], ["Ga", 0.8333, 0.1667, 0.3703], ["N", 0.1667, 0.6667, 0.3569], ["N", 0.3333, 1.0, 0.3569], ["N", 0.1667, 0.1667, 0.3569], ["N", 0.3333, 0.5, 0.3569], ["N", 0.5, 0.8333, 0.3569], ["N", 0.5, 0.3333, 0.3569], ["N", 0.6667, 0.6667, 0.3569], ["N", 0.8333, 1.0, 0.3569], ["N", 0.6667, 0.1667, 0.3569], ["N", 0.8333, 0.5, 0.3569], ["N", 0.0, 0.8333, 0.3569], ["N", 1.0, 0.3333, 0.3569], ["H", 0.3333, 1.0, 0.3355], ["H", 0.1667, 0.1667, 0.3355], ["H", 0.3333, 0.5, 0.3355], ["H", 0.5, 0.8333, 0.3355], ["H", 0.6667, 0.6667, 0.3355], ["H", 0.6667, 0.1667, 0.3355], ["H", 0.8333, 0.5, 0.3355], ["H", 0.0, 0.8333, 0.3355], ["H", 1.0, 0.3333, 0.3355], ["Ga", 0.0016, 0.5003, 0.0011], ["Ga", 0.1657, 0.8272, 0.999], ["Ga", 0.0018, 0.9984, 0.0013], ["Ga", 0.1735, 0.3382, 0.9993], ["Ga", 0.3334, 0.6619, 0.0008], ["Ga", 0.3368, 0.1678, 0.999], ["Ga", 0.4969, 0.4987, 0.9999], ["Ga", 0.6715, 0.8296, 0.9994], ["Ga", 0.4983, 0.9968, 0.0019], ["Ga", 0.6671, 0.3348, 0.0015], ["Ga", 0.8348, 0.6616, 0.0018], ["Ga", 0.8313, 0.1661, 0.0014], ["N", 0.1683, 0.6641, 0.0143], ["N", 0.3306, 0.9977, 0.013], ["N", 0.1682, 0.1662, 0.0122], ["N", 0.3342, 0.4986, 0.0157], ["N", 0.5054, 0.8319, 0.0127], ["N", 0.5002, 0.3335, 0.0136], ["N", 0.6681, 0.6647, 0.0132], ["N", 0.8339, 0.9994, 0.0131], ["N", 0.6644, 0.1653, 0.0137], ["N", 0.8346, 0.4972, 0.0158], ["N", 0.0004, 0.8318, 0.0135], ["N", 0.0007, 0.3301, 0.0126], ["Ga", 0.167, 0.6664, 0.0546], ["Ga", 0.332, 0.9997, 0.0541], ["Ga", 0.1677, 0.1676, 0.0538], ["Ga", 0.3335, 0.4998, 0.0551], ["Ga", 0.5007, 0.8323, 0.0541], ["Ga", 0.4998, 0.3338, 0.0543], ["Ga", 0.6663, 0.6659, 0.0542], ["Ga", 0.8331, 0.9995, 0.0544], ["Ga", 0.6664, 0.1669, 0.0548], ["Ga", 0.8337, 0.4997, 0.0554], ["Ga", 0.0004, 0.8328, 0.0544], ["Ga", 0.0011, 0.3335, 0.0541], ["N", 0.0, 0.5, 0.0679], ["N", 0.1667, 0.8333, 0.0679], ["N", 0.0, 0.0, 0.0679], ["N", 0.1667, 0.3333, 0.0679], ["N", 0.3333, 0.6667, 0.0679], ["N", 0.3333, 0.1667, 0.0679], ["N", 0.5, 0.5, 0.0679], ["N", 0.6667, 0.8333, 0.0679], ["N", 0.5, 0.0, 0.0679], ["N", 0.6667, 0.3333, 0.0679], ["N", 0.8333, 0.6667, 0.0679], ["N", 0.8333, 0.1667, 0.0679], ["Ga", 0.0, 0.5, 0.1089], ["Ga", 0.1667, 0.8333, 0.1089], ["Ga", 0.0, 0.0, 0.1089], ["Ga", 0.1667, 0.3333, 0.1089], ["Ga", 0.3333, 0.6667, 0.1089], ["Ga", 0.3333, 0.1667, 0.1089], ["Ga", 0.5, 0.5, 0.1089], ["Ga", 0.6667, 0.8333, 0.1089], ["Ga", 0.5, 0.0, 0.1089], ["Ga", 0.6667, 0.3333, 0.1089], ["Ga", 0.8333, 0.6667, 0.1089], ["Ga", 0.8333, 0.1667, 0.1089], ["N", 0.1667, 0.6667, 0.1223], ["N", 0.3333, 1.0, 0.1223], ["N", 0.1667, 0.1667, 0.1223], ["N", 0.3333, 0.5, 0.1223], ["N", 0.5, 0.8333, 0.1223], ["N", 0.5, 0.3333, 0.1223], ["N", 0.6667, 0.6667, 0.1223], ["N", 0.8333, 1.0, 0.1223], ["N", 0.6667, 0.1667, 0.1223], ["N", 0.8333, 0.5, 0.1223], ["N", 0.0, 0.8333, 0.1223], ["N", 1.0, 0.3333, 0.1223], ["Ga", 0.1667, 0.6667, 0.1633], ["Ga", 0.3333, 1.0, 0.1633], ["Ga", 0.1667, 0.1667, 0.1633], ["Ga", 0.3333, 0.5, 0.1633], ["Ga", 0.5, 0.8333, 0.1633], ["Ga", 0.5, 0.3333, 0.1633], ["Ga", 0.6667, 0.6667, 0.1633], ["Ga", 0.8333, 1.0, 0.1633], ["Ga", 0.6667, 0.1667, 0.1633], ["Ga", 0.8333, 0.5, 0.1633], ["Ga", 0.0, 0.8333, 0.1633], ["Ga", 1.0, 0.3333, 0.1633], ["N", 0.0, 0.5, 0.1767], ["N", 0.1667, 0.8333, 0.1767], ["N", 0.0, 0.0, 0.1767], ["N", 0.1667, 0.3333, 0.1767], ["N", 0.3333, 0.6667, 0.1767], ["N", 0.3333, 0.1667, 0.1767], ["N", 0.5, 0.5, 0.1767], ["N", 0.6667, 0.8333, 0.1767], ["N", 0.5, 0.0, 0.1767], ["N", 0.6667, 0.3333, 0.1767], ["N", 0.8333, 0.6667, 0.1767], ["N", 0.8333, 0.1667, 0.1767], ["Ga", 0.0, 0.5, 0.2177], ["Ga", 0.1667, 0.8333, 0.2177], ["Ga", 0.0, 0.0, 0.2177], ["Ga", 0.1667, 0.3333, 0.2177], ["Ga", 0.3333, 0.6667, 0.2177], ["Ga", 0.3333, 0.1667, 0.2177], ["Ga", 0.5, 0.5, 0.2177], ["Ga", 0.6667, 0.8333, 0.2177], ["Ga", 0.5, 0.0, 0.2177], ["Ga", 0.6667, 0.3333, 0.2177], ["Ga", 0.8333, 0.6667, 0.2177], ["Ga", 0.8333, 0.1667, 0.2177], ["N", 0.1667, 0.6667, 0.2312], ["N", 0.3333, 1.0, 0.2312], ["N", 0.1667, 0.1667, 0.2312], ["N", 0.3333, 0.5, 0.2312], ["N", 0.5, 0.8333, 0.2312], ["N", 0.5, 0.3333, 0.2312], ["N", 0.6667, 0.6667, 0.2312], ["N", 0.8333, 1.0, 0.2312], ["N", 0.6667, 0.1667, 0.2312], ["N", 0.8333, 0.5, 0.2312], ["N", 0.0, 0.8333, 0.2312], ["N", 1.0, 0.3333, 0.2312], ["H", 0.3333, 1.0, 0.2525], ["H", 0.1667, 0.1667, 0.2525], ["H", 0.3333, 0.5, 0.2525], ["H", 0.5, 0.8333, 0.2525], ["H", 0.6667, 0.6667, 0.2525], ["H", 0.6667, 0.1667, 0.2525], ["H", 0.8333, 0.5, 0.2525], ["H", 0.0, 0.8333, 0.2525], ["H", 1.0, 0.3333, 0.2525], ["O", 0.6171, 0.9969, 0.9223], ["O", 0.3332, 0.6389, 0.9633], ["O", 0.1751, 0.8052, 0.6261], ["O", 0.3461, 0.7251, 0.7724], ["Ga", 0.8857, 0.4044, 0.8975], ["P", 0.5038, 0.7986, 0.7747], ["O", 0.0928, 0.9763, 0.7455], ["O", 0.5684, 0.7056, 0.7747], ["O", 0.7395, 0.5973, 0.7799], ["O", 0.5307, 0.0264, 0.6245], ["O", 0.3567, 0.861, 0.9176], ["P", 0.8776, 0.9899, 0.8224], ["O", 0.4736, 0.5168, 0.9628], ["Ga", 0.5781, 0.9357, 0.8368], ["Ga", 0.2284, 0.7489, 0.7972], ["O", 0.8105, 0.0601, 0.7321], ["O", 0.7309, 0.9167, 0.6245], ["O", 0.4696, 0.9698, 0.9637], ["O", 0.7305, 0.5861, 0.7263], ["O", 0.2189, 0.0141, 0.9283], ["P", 0.1753, 0.138, 0.7485], ["O", 0.8231, 0.2302, 0.9135], ["O", 0.4716, 0.77, 0.855], ["O", 0.9366, 0.6528, 0.833], ["O", 0.3894, 0.9445, 0.6845], ["P", 0.1788, 0.1801, 0.6357], ["O", 0.837, 0.3879, 0.8028], ["P", 0.8281, 0.4905, 0.9532], ["Ga", 0.5772, 0.5794, 0.7996], ["Ga", 0.1746, 0.1497, 0.8567], ["Ga", 0.9009, 0.1603, 0.7651], ["O", 0.1942, 0.1999, 0.6687], ["O", 0.0851, 0.1903, 0.7597], ["O", 0.481, 0.3906, 0.7897], ["O", 0.7007, 0.1374, 0.7655], ["O", 0.7819, 0.1297, 0.9628], ["O", 0.2472, 0.6503, 0.8266], ["P", 0.2708, 0.1422, 0.6889], ["P", 0.1106, 0.843, 0.7511], ["P", 0.3624, 0.6347, 0.8403], ["O", 0.3751, 0.2, 0.9614], ["O", 0.9528, 0.4758, 0.9637], ["O", 0.1723, 0.8662, 0.78], ["P", 0.5421, 0.0077, 0.6855], ["O", 0.2862, 0.5296, 0.865], ["Ga", 0.9103, 0.4606, 0.837], ["O", 0.8496, 0.7485, 0.8711], ["O", 0.3085, 0.0873, 0.8567], ["O", 0.8516, 0.0267, 0.9239], ["O", 0.8368, 0.5006, 0.9214], ["O", 0.7255, 0.8322, 0.9595], ["O", 0.4333, 0.1604, 0.8099], ["O", 0.8089, 0.8338, 0.685], ["O", 0.5372, 0.4563, 0.6231], ["P", 0.1807, 0.6744, 0.637], ["O", 0.1303, 0.7706, 0.9633], ["O", 0.3432, 0.5204, 0.919], ["O", 0.9818, 0.692, 0.6943], ["P", 0.6419, 0.5739, 0.6424], ["O", 0.574, 0.6632, 0.648], ["O", 0.7989, 0.3994, 0.8661], ["O", 0.0482, 0.9909, 0.8819], ["O", 0.9786, 0.3517, 0.7658], ["O", 0.9526, 0.735, 0.7527], ["P", 0.6539, 0.1643, 0.6353], ["O", 0.0461, 0.5407, 0.6271], ["P", 0.1291, 0.4091, 0.8691], ["P", 0.7719, 0.1071, 0.9317], ["P", 0.9346, 0.4512, 0.7775], ["Ga", 0.8173, 0.678, 0.6898], ["O", 0.3613, 0.2603, 0.9094], ["O", 0.8531, 0.0203, 0.7927], ["O", 0.7589, 0.9698, 0.8421], ["O", 0.5594, 0.8874, 0.7468], ["O", 0.0182, 0.0936, 0.8331], ["O", 0.3105, 0.6738, 0.625], ["P", 0.8363, 0.705, 0.8386], ["P", 0.3858, 0.0475, 0.8355], ["O", 0.8468, 0.4759, 0.7539], ["O", 0.8296, 0.623, 0.9639], ["O", 0.7989, 0.1885, 0.6274], ["O", 0.4219, 0.2147, 0.687], ["O", 0.0548, 0.7723, 0.899], ["O", 0.9881, 0.9861, 0.9614], ["P", 0.6694, 0.0456, 0.74], ["O", 0.1815, 0.313, 0.6256], ["O", 0.2074, 0.3745, 0.962], ["O", 0.294, 0.1696, 0.7705], ["O", 0.6773, 0.5254, 0.6695], ["O", 0.1971, 0.8235, 0.7297], ["O", 0.2992, 0.9021, 0.8244], ["O", 0.5959, 0.0806, 0.7163], ["O", 0.2708, 0.2512, 0.821], ["P", 0.4745, 0.9848, 0.9323], ["O", 0.6335, 0.1494, 0.6681], ["O", 0.6921, 0.3594, 0.963], ["O", 0.7868, 0.6599, 0.6268], ["O", 0.5506, 0.9003, 0.7993], ["O", 0.1962, 0.6864, 0.6686], ["O", 0.0707, 0.4497, 0.8942], ["Ga", 0.1648, 0.8109, 0.6892], ["O", 0.5256, 0.0654, 0.8466], ["P", 0.3394, 0.5112, 0.9495], ["P", 0.8598, 0.9131, 0.9432], ["Ga", 0.1816, 0.8328, 0.9293], ["O", 0.4281, 0.5747, 0.8213], ["O", 0.8824, 0.8445, 0.8215], ["P", 0.3674, 0.2506, 0.7993], ["O", 0.1741, 0.9866, 0.6885], ["O", 0.6023, 0.9143, 0.6811], ["O", 0.6432, 0.2906, 0.6261], ["O", 0.3031, 0.1663, 0.6255], ["O", 0.0409, 0.0489, 0.6277], ["O", 0.0422, 0.4002, 0.843], ["O", 0.0578, 0.5906, 0.7852], ["Ga", 0.6997, 0.8467, 0.6593], ["P", 0.3505, 0.1587, 0.9302], ["O", 0.236, 0.1978, 0.7198], ["P", 0.8053, 0.5953, 0.7525], ["P", 0.9724, 0.8441, 0.8921], ["O", 0.1395, 0.2788, 0.8742], ["O", 0.8802, 0.8255, 0.9197], ["O", 0.6828, 0.61, 0.8336], ["O", 0.4821, 0.1237, 0.9238]]}, "structure_after_r2scan": {"lattice_angstrom": [[9.567, 5.524, 0.0], [-9.567, 5.524, 0.0], [0.0, 0.0, 47.709]], "sites_fractional": [["Ga", 0.0028, 0.5034, 0.5889], ["Ga", 0.1656, 0.8309, 0.5878], ["Ga", 0.9992, 0.0034, 0.5886], ["Ga", 0.1669, 0.3329, 0.587], ["Ga", 0.333, 0.6676, 0.5869], ["Ga", 0.332, 0.1661, 0.5867], ["Ga", 0.5016, 0.4965, 0.5873], ["Ga", 0.6712, 0.8389, 0.59], ["Ga", 0.5003, 0.9989, 0.5861], ["Ga", 0.6629, 0.3308, 0.5875], ["Ga", 0.8268, 0.6663, 0.5892], ["Ga", 0.8293, 0.1638, 0.589], ["N", 0.1658, 0.6665, 0.573], ["N", 0.3316, 0.9985, 0.5748], ["N", 0.166, 0.1664, 0.5732], ["N", 0.335, 0.5, 0.5753], ["N", 0.5013, 0.8327, 0.5748], ["N", 0.4983, 0.3292, 0.5733], ["N", 0.6635, 0.6688, 0.5745], ["N", 0.8377, 0.0054, 0.574], ["N", 0.6671, 0.1669, 0.5732], ["N", 0.8324, 0.5003, 0.5763], ["N", 0.9974, 0.8333, 0.5765], ["N", 0.9986, 0.3337, 0.5761], ["Ga", 0.1664, 0.6665, 0.5331], ["Ga", 0.3331, 0.9998, 0.5337], ["Ga", 0.1661, 0.1662, 0.5332], ["Ga", 0.3339, 0.5001, 0.5339], ["Ga", 0.501, 0.8331, 0.5339], ["Ga", 0.4998, 0.3326, 0.5331], ["Ga", 0.6663, 0.6678, 0.534], ["Ga", 0.834, 0.0011, 0.5338], ["Ga", 0.6674, 0.167, 0.5332], ["Ga", 0.8335, 0.5004, 0.5345], ["Ga", 0.9993, 0.8335, 0.5346], ["Ga", 0.9991, 0.3331, 0.5344], ["N", 0.0, 0.5, 0.5202], ["N", 0.1667, 0.8333, 0.5202], ["N", 0.0, 0.0, 0.5202], ["N", 0.1667, 0.3333, 0.5202], ["N", 0.3333, 0.6667, 0.5202], ["N", 0.3333, 0.1667, 0.5202], ["N", 0.5, 0.5, 0.5202], ["N", 0.6667, 0.8333, 0.5202], ["N", 0.5, 0.0, 0.5202], ["N", 0.6667, 0.3333, 0.5202], ["N", 0.8333, 0.6667, 0.5202], ["N", 0.8333, 0.1667, 0.5202], ["Ga", 0.0, 0.5, 0.4792], ["Ga", 0.1667, 0.8333, 0.4792], ["Ga", 0.0, 0.0, 0.4792], ["Ga", 0.1667, 0.3333, 0.4792], ["Ga", 0.3333, 0.6667, 0.4792], ["Ga", 0.3333, 0.1667, 0.4792], ["Ga", 0.5, 0.5, 0.4792], ["Ga", 0.6667, 0.8333, 0.4792], ["Ga", 0.5, 0.0, 0.4792], ["Ga", 0.6667, 0.3333, 0.4792], ["Ga", 0.8333, 0.6667, 0.4792], ["Ga", 0.8333, 0.1667, 0.4792], ["N", 0.1667, 0.6667, 0.4658], ["N", 0.3333, 1.0, 0.4658], ["N", 0.1667, 0.1667, 0.4658], ["N", 0.3333, 0.5, 0.4658], ["N", 0.5, 0.8333, 0.4658], ["N", 0.5, 0.3333, 0.4658], ["N", 0.6667, 0.6667, 0.4658], ["N", 0.8333, 1.0, 0.4658], ["N", 0.6667, 0.1667, 0.4658], ["N", 0.8333, 0.5, 0.4658], ["N", 0.0, 0.8333, 0.4658], ["N", 1.0, 0.3333, 0.4658], ["Ga", 0.1667, 0.6667, 0.4248], ["Ga", 0.3333, 1.0, 0.4248], ["Ga", 0.1667, 0.1667, 0.4248], ["Ga", 0.3333, 0.5, 0.4248], ["Ga", 0.5, 0.8333, 0.4248], ["Ga", 0.5, 0.3333, 0.4248], ["Ga", 0.6667, 0.6667, 0.4248], ["Ga", 0.8333, 1.0, 0.4248], ["Ga", 0.6667, 0.1667, 0.4248], ["Ga", 0.8333, 0.5, 0.4248], ["Ga", 0.0, 0.8333, 0.4248], ["Ga", 1.0, 0.3333, 0.4248], ["N", 0.0, 0.5, 0.4114], ["N", 0.1667, 0.8333, 0.4114], ["N", 0.0, 0.0, 0.4114], ["N", 0.1667, 0.3333, 0.4114], ["N", 0.3333, 0.6667, 0.4114], ["N", 0.3333, 0.1667, 0.4114], ["N", 0.5, 0.5, 0.4114], ["N", 0.6667, 0.8333, 0.4114], ["N", 0.5, 0.0, 0.4114], ["N", 0.6667, 0.3333, 0.4114], ["N", 0.8333, 0.6667, 0.4114], ["N", 0.8333, 0.1667, 0.4114], ["Ga", 0.0, 0.5, 0.3703], ["Ga", 0.1667, 0.8333, 0.3703], ["Ga", 0.0, 0.0, 0.3703], ["Ga", 0.1667, 0.3333, 0.3703], ["Ga", 0.3333, 0.6667, 0.3703], ["Ga", 0.3333, 0.1667, 0.3703], ["Ga", 0.5, 0.5, 0.3703], ["Ga", 0.6667, 0.8333, 0.3703], ["Ga", 0.5, 0.0, 0.3703], ["Ga", 0.6667, 0.3333, 0.3703], ["Ga", 0.8333, 0.6667, 0.3703], ["Ga", 0.8333, 0.1667, 0.3703], ["N", 0.1667, 0.6667, 0.3569], ["N", 0.3333, 1.0, 0.3569], ["N", 0.1667, 0.1667, 0.3569], ["N", 0.3333, 0.5, 0.3569], ["N", 0.5, 0.8333, 0.3569], ["N", 0.5, 0.3333, 0.3569], ["N", 0.6667, 0.6667, 0.3569], ["N", 0.8333, 1.0, 0.3569], ["N", 0.6667, 0.1667, 0.3569], ["N", 0.8333, 0.5, 0.3569], ["N", 0.0, 0.8333, 0.3569], ["N", 1.0, 0.3333, 0.3569], ["H", 0.3333, 1.0, 0.3355], ["H", 0.1667, 0.1667, 0.3355], ["H", 0.3333, 0.5, 0.3355], ["H", 0.5, 0.8333, 0.3355], ["H", 0.6667, 0.6667, 0.3355], ["H", 0.6667, 0.1667, 0.3355], ["H", 0.8333, 0.5, 0.3355], ["H", 0.0, 0.8333, 0.3355], ["H", 1.0, 0.3333, 0.3355], ["Ga", 0.0015, 0.5013, 0.001], ["Ga", 0.1663, 0.8299, 0.9987], ["Ga", 0.0023, 0.9991, 0.0011], ["Ga", 0.173, 0.3387, 0.9993], ["Ga", 0.3338, 0.6629, 0.0005], ["Ga", 0.3375, 0.1687, 0.9996], ["Ga", 0.4965, 0.4998, 0.9996], ["Ga", 0.6719, 0.8308, 0.9994], ["Ga", 0.4981, 0.9974, 0.0021], ["Ga", 0.6677, 0.3364, 0.0012], ["Ga", 0.835, 0.663, 0.0016], ["Ga", 0.8312, 0.1668, 0.0012], ["N", 0.1688, 0.6662, 0.0137], ["N", 0.3314, 0.9988, 0.0133], ["N", 0.1687, 0.1673, 0.0122], ["N", 0.334, 0.4995, 0.0156], ["N", 0.5055, 0.8323, 0.0127], ["N", 0.5013, 0.3355, 0.0135], ["N", 0.6679, 0.6655, 0.013], ["N", 0.8344, 0.0007, 0.013], ["N", 0.6647, 0.1666, 0.0135], ["N", 0.8349, 0.4986, 0.0157], ["N", 0.0002, 0.8327, 0.0136], ["N", 0.0005, 0.3314, 0.0125], ["Ga", 0.167, 0.6668, 0.0543], ["Ga", 0.332, 0.9996, 0.0543], ["Ga", 0.1675, 0.1676, 0.0539], ["Ga", 0.3334, 0.4999, 0.0551], ["Ga", 0.5007, 0.8323, 0.0542], ["Ga", 0.5001, 0.3342, 0.0543], ["Ga", 0.6662, 0.666, 0.0542], ["Ga", 0.8332, 0.9997, 0.0544], ["Ga", 0.6663, 0.1672, 0.0547], ["Ga", 0.8336, 0.4999, 0.0554], ["Ga", 0.0003, 0.833, 0.0544], ["Ga", 0.0009, 0.3337, 0.054], ["N", 0.0, 0.5, 0.0679], ["N", 0.1667, 0.8333, 0.0679], ["N", 0.0, 0.0, 0.0679], ["N", 0.1667, 0.3333, 0.0679], ["N", 0.3333, 0.6667, 0.0679], ["N", 0.3333, 0.1667, 0.0679], ["N", 0.5, 0.5, 0.0679], ["N", 0.6667, 0.8333, 0.0679], ["N", 0.5, 0.0, 0.0679], ["N", 0.6667, 0.3333, 0.0679], ["N", 0.8333, 0.6667, 0.0679], ["N", 0.8333, 0.1667, 0.0679], ["Ga", 0.0, 0.5, 0.1089], ["Ga", 0.1667, 0.8333, 0.1089], ["Ga", 0.0, 0.0, 0.1089], ["Ga", 0.1667, 0.3333, 0.1089], ["Ga", 0.3333, 0.6667, 0.1089], ["Ga", 0.3333, 0.1667, 0.1089], ["Ga", 0.5, 0.5, 0.1089], ["Ga", 0.6667, 0.8333, 0.1089], ["Ga", 0.5, 0.0, 0.1089], ["Ga", 0.6667, 0.3333, 0.1089], ["Ga", 0.8333, 0.6667, 0.1089], ["Ga", 0.8333, 0.1667, 0.1089], ["N", 0.1667, 0.6667, 0.1223], ["N", 0.3333, 1.0, 0.1223], ["N", 0.1667, 0.1667, 0.1223], ["N", 0.3333, 0.5, 0.1223], ["N", 0.5, 0.8333, 0.1223], ["N", 0.5, 0.3333, 0.1223], ["N", 0.6667, 0.6667, 0.1223], ["N", 0.8333, 1.0, 0.1223], ["N", 0.6667, 0.1667, 0.1223], ["N", 0.8333, 0.5, 0.1223], ["N", 0.0, 0.8333, 0.1223], ["N", 1.0, 0.3333, 0.1223], ["Ga", 0.1667, 0.6667, 0.1633], ["Ga", 0.3333, 1.0, 0.1633], ["Ga", 0.1667, 0.1667, 0.1633], ["Ga", 0.3333, 0.5, 0.1633], ["Ga", 0.5, 0.8333, 0.1633], ["Ga", 0.5, 0.3333, 0.1633], ["Ga", 0.6667, 0.6667, 0.1633], ["Ga", 0.8333, 1.0, 0.1633], ["Ga", 0.6667, 0.1667, 0.1633], ["Ga", 0.8333, 0.5, 0.1633], ["Ga", 0.0, 0.8333, 0.1633], ["Ga", 1.0, 0.3333, 0.1633], ["N", 0.0, 0.5, 0.1767], ["N", 0.1667, 0.8333, 0.1767], ["N", 0.0, 0.0, 0.1767], ["N", 0.1667, 0.3333, 0.1767], ["N", 0.3333, 0.6667, 0.1767], ["N", 0.3333, 0.1667, 0.1767], ["N", 0.5, 0.5, 0.1767], ["N", 0.6667, 0.8333, 0.1767], ["N", 0.5, 0.0, 0.1767], ["N", 0.6667, 0.3333, 0.1767], ["N", 0.8333, 0.6667, 0.1767], ["N", 0.8333, 0.1667, 0.1767], ["Ga", 0.0, 0.5, 0.2177], ["Ga", 0.1667, 0.8333, 0.2177], ["Ga", 0.0, 0.0, 0.2177], ["Ga", 0.1667, 0.3333, 0.2177], ["Ga", 0.3333, 0.6667, 0.2177], ["Ga", 0.3333, 0.1667, 0.2177], ["Ga", 0.5, 0.5, 0.2177], ["Ga", 0.6667, 0.8333, 0.2177], ["Ga", 0.5, 0.0, 0.2177], ["Ga", 0.6667, 0.3333, 0.2177], ["Ga", 0.8333, 0.6667, 0.2177], ["Ga", 0.8333, 0.1667, 0.2177], ["N", 0.1667, 0.6667, 0.2312], ["N", 0.3333, 1.0, 0.2312], ["N", 0.1667, 0.1667, 0.2312], ["N", 0.3333, 0.5, 0.2312], ["N", 0.5, 0.8333, 0.2312], ["N", 0.5, 0.3333, 0.2312], ["N", 0.6667, 0.6667, 0.2312], ["N", 0.8333, 1.0, 0.2312], ["N", 0.6667, 0.1667, 0.2312], ["N", 0.8333, 0.5, 0.2312], ["N", 0.0, 0.8333, 0.2312], ["N", 1.0, 0.3333, 0.2312], ["H", 0.3333, 1.0, 0.2525], ["H", 0.1667, 0.1667, 0.2525], ["H", 0.3333, 0.5, 0.2525], ["H", 0.5, 0.8333, 0.2525], ["H", 0.6667, 0.6667, 0.2525], ["H", 0.6667, 0.1667, 0.2525], ["H", 0.8333, 0.5, 0.2525], ["H", 0.0, 0.8333, 0.2525], ["H", 1.0, 0.3333, 0.2525], ["O", 0.6188, 0.9946, 0.9229], ["O", 0.3319, 0.6378, 0.963], ["O", 0.1734, 0.8048, 0.626], ["O", 0.3473, 0.7279, 0.7714], ["Ga", 0.8835, 0.4058, 0.8972], ["P", 0.5044, 0.8007, 0.7748], ["O", 0.0951, 0.9769, 0.7455], ["O", 0.5678, 0.7074, 0.7776], ["O", 0.7359, 0.5948, 0.7801], ["O", 0.5278, 0.0265, 0.6244], ["O", 0.3586, 0.8671, 0.9174], ["P", 0.8722, 0.9876, 0.8216], ["O", 0.4694, 0.5123, 0.9625], ["Ga", 0.5712, 0.9319, 0.8361], ["Ga", 0.228, 0.7465, 0.7969], ["O", 0.815, 0.0592, 0.7311], ["O", 0.7277, 0.9123, 0.624], ["O", 0.4701, 0.9665, 0.964], ["O", 0.7307, 0.5893, 0.7267], ["O", 0.2336, 0.0356, 0.9234], ["P", 0.1758, 0.1385, 0.7481], ["O", 0.8158, 0.2268, 0.9115], ["O", 0.4694, 0.7628, 0.853], ["O", 0.9356, 0.6531, 0.8323], ["O", 0.3886, 0.9422, 0.6849], ["P", 0.1764, 0.178, 0.6355], ["O", 0.8424, 0.388, 0.8024], ["P", 0.8306, 0.4966, 0.9528], ["Ga", 0.5741, 0.5728, 0.8005], ["Ga", 0.1664, 0.1462, 0.855], ["Ga", 0.903, 0.16, 0.7645], ["O", 0.1886, 0.1948, 0.6684], ["O", 0.0871, 0.1909, 0.76], ["O", 0.4878, 0.3821, 0.7921], ["O", 0.7044, 0.1361, 0.7646], ["O", 0.7869, 0.1398, 0.9621], ["O", 0.2454, 0.6388, 0.8246], ["P", 0.268, 0.1402, 0.6887], ["P", 0.1103, 0.8426, 0.7516], ["P", 0.3585, 0.6252, 0.8397], ["O", 0.3766, 0.1918, 0.9622], ["O", 0.9583, 0.4871, 0.9633], ["O", 0.1754, 0.8683, 0.7803], ["P", 0.5412, 0.0042, 0.6853], ["O", 0.2818, 0.5287, 0.8654], ["Ga", 0.9113, 0.4616, 0.8367], ["O", 0.8483, 0.7449, 0.8712], ["O", 0.2988, 0.0822, 0.8564], ["O", 0.8553, 0.0321, 0.9238], ["O", 0.8385, 0.5048, 0.9211], ["O", 0.7266, 0.8374, 0.9593], ["O", 0.4174, 0.1401, 0.809], ["O", 0.8118, 0.8339, 0.6844], ["O", 0.536, 0.4556, 0.6232], ["P", 0.1792, 0.6743, 0.6369], ["O", 0.1319, 0.7934, 0.9624], ["O", 0.3371, 0.517, 0.9188], ["O", 0.9796, 0.6889, 0.6948], ["P", 0.6411, 0.5721, 0.6426], ["O", 0.5728, 0.6602, 0.6488], ["O", 0.7993, 0.4036, 0.8657], ["O", 0.0386, 0.9907, 0.8806], ["O", 0.978, 0.3518, 0.7643], ["O", 0.9513, 0.7378, 0.754], ["P", 0.6523, 0.1627, 0.6353], ["O", 0.045, 0.5407, 0.6269], ["P", 0.1266, 0.406, 0.8696], ["P", 0.7734, 0.1105, 0.9313], ["P", 0.9366, 0.4518, 0.7767], ["Ga", 0.8161, 0.6764, 0.6899], ["O", 0.4007, 0.2903, 0.912], ["O", 0.8508, 0.0148, 0.7914], ["O", 0.7514, 0.9653, 0.8408], ["O", 0.5672, 0.8839, 0.7465], ["O", 0.0096, 0.097, 0.8327], ["O", 0.3088, 0.6734, 0.6249], ["P", 0.8353, 0.7046, 0.8386], ["P", 0.3743, 0.0367, 0.836], ["O", 0.8469, 0.4777, 0.7537], ["O", 0.829, 0.6275, 0.9635], ["O", 0.7961, 0.1839, 0.6274], ["O", 0.4187, 0.2145, 0.6863], ["O", 0.0572, 0.7804, 0.8989], ["O", 0.9898, 0.9889, 0.9612], ["P", 0.674, 0.043, 0.7395], ["O", 0.1798, 0.3113, 0.6255], ["O", 0.204, 0.3726, 0.9618], ["O", 0.3009, 0.1765, 0.7687], ["O", 0.6776, 0.5229, 0.6695], ["O", 0.1939, 0.8195, 0.7302], ["O", 0.2876, 0.888, 0.8265], ["O", 0.5978, 0.076, 0.7161], ["O", 0.2614, 0.2406, 0.8192], ["P", 0.4778, 0.986, 0.9328], ["O", 0.6307, 0.1467, 0.6681], ["O", 0.696, 0.3641, 0.9628], ["O", 0.7846, 0.6584, 0.6267], ["O", 0.5457, 0.9082, 0.7983], ["O", 0.1934, 0.6849, 0.6685], ["O", 0.0675, 0.445, 0.8948], ["Ga", 0.1624, 0.8078, 0.6897], ["O", 0.5157, 0.0585, 0.8469], ["P", 0.3361, 0.5089, 0.9492], ["P", 0.8612, 0.9172, 0.9431], ["Ga", 0.1875, 0.8524, 0.9283], ["O", 0.4206, 0.5562, 0.8221], ["O", 0.882, 0.8451, 0.8217], ["P", 0.365, 0.2426, 0.799], ["O", 0.173, 0.9843, 0.6887], ["O", 0.601, 0.9114, 0.6802], ["O", 0.6449, 0.2908, 0.6261], ["O", 0.3009, 0.1647, 0.6253], ["O", 0.0387, 0.0475, 0.6272], ["O", 0.0394, 0.3962, 0.8436], ["O", 0.0598, 0.5922, 0.7837], ["Ga", 0.7005, 0.8449, 0.6589], ["P", 0.3689, 0.1729, 0.9302], ["O", 0.232, 0.1967, 0.7191], ["P", 0.8049, 0.5968, 0.7529], ["P", 0.9694, 0.8459, 0.8917], ["O", 0.1413, 0.2777, 0.8742], ["O", 0.878, 0.8281, 0.9194], ["O", 0.682, 0.6101, 0.8338], ["O", 0.4943, 0.1292, 0.9248]]}, "definitions": "The barrier for holes is the channel's valence edge less the insulator's, and that for electrons is the insulator's conduction edge less the channel's. By our own rule, the glass's valence edge passes over one filled level for every 20 anions, which in oxides usually puts it 0.2 to 0.7 eV under the highest, and with nitrogen can put it further. Its conduction edge passes over up to as many empty levels that are spread over fewer than ten atoms.", "run_times": ["r²SCAN and HSE06 on the channel's crystal (4 atoms): 11 s on 16 vCPUs (Intel Xeon).", "melt, quench and vibrations of the glass with PET-MAD, 6 runs (115 atoms): 1,329 to 2,860 s each on 4 vCPUs (AMD EPYC, Intel Xeon).", "r²SCAN relaxation of the glass in the DFT code, 6 runs (115 atoms): 290 to 589 s each on 16 vCPUs (Intel Xeon).", "levels of the glass in the DFT code, once with HSE06 and twice with dielectric-dependent PBE0, 6 runs (115 atoms): 398 to 894 s each on 16 vCPUs (Intel Xeon).", "melt and quench of the insulator on the channel with PET-MAD, 10 runs (292 atoms): 1,514 to 2,509 s each on 16 vCPUs (AMD EPYC).", "r²SCAN relaxation of the stack in the DFT code, 10 runs (382 atoms): 618 to 1,331 s each on 16 vCPUs (Intel Xeon)."]}